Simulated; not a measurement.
{"formula": "SrNi(SO4)2", "space_group": "R-3", "property": "barrier to an ion's migration", "of": {"ion": "Sr", "charge": 2, "mechanism": "vacancy", "path": "the easiest"}, "method": {"name": "HSE06 in a supercell, on paths from nudged elastic bands in the learned potential PET-OMat", "program": "The DFT code, with UPET 0.3.1 and ASE 3.30 for the paths", "known_error": "In our tests on 21 barriers of charged defects in insulators, nearly all of them vacancies, HSE06 missed the measured one by 0.16 eV on average and was too low in 17, where r²SCAN missed by 0.13 eV; the highest of those barriers is about 2.7 eV; none of those tests was on a magnet."}, "notes": ["The barrier is the least energy, above the lowest form of one isolated vacancy, at which the hops that were found join into an endless path. The energy to make the vacancy, its binding to other defects, and zero-point motion are left out.", "The potential's own figures come from structures that the learned potential PET-OMat relaxed and DFT didn't. The potential was trained on PBE, and has no notion of charge.", "HSE06 samples the supercell's whole zone with one special k-point.", "The search follows a limited number of forms and hops, and can miss a lower path.", "Fixed settings of the search for hops, unless a run says otherwise: BFGS relaxes the defect's forms to 0.015 eV/Å or for 150 steps, whichever comes first. Each hop is first relaxed halfway along, in up to 5 of the roomiest ways past the atoms in between. Only hops that may bear on a barrier, and a few more, get a band, by one of those ways. Another way gets one only if its middle lies below that band's top, so a lower way can be missed. A band starts with 5 to 9 images between its ends, and has springs of 1 eV/Å² and the improved tangent. FIRE moves it to 0.3 eV/Å or for 25 steps, and then, with its top image climbing and looser limits for the others, to 0.04 eV/Å or for 80 steps. A band that passes a resting place is split there. A top image that hasn't settled is then moved on its own, by BFGS. A hop is given up if its ends relax to other places, if over 0.12 eV/Å is left on its top image, or if an atom jumps over 2.2 Å between images. In a larger cell BFGS relaxes each form and saddle to 0.01 eV/Å or for 110 steps, with a saddle kept from moving along its unstable mode, or along its band if none is found. It counts as lost there if its fastest atom's distance to one of its 4 nearest neighbours changes by over 0.3 Å. Any band still running 120 minutes into the search is stopped, and so is any relaxation at 180 minutes.", "Fixed settings of the denser bands in PET-OMat: up to 12 hops that still have no saddle, and may decide the easiest path or the barrier that was asked for, get such bands from two starts, and keep the lower. Those have 7 to 35 images between their ends, whatever number the run has set, and springs of 5 eV/Å². FIRE moves them whole for up to 250 steps, and only then do their top images climb, by BFGS. They are given up 220 minutes into the search, and in this potential the search's other two limits on time are 180 minutes longer than usual.", "Fixed settings of DFT's correction of a hop: it takes up to 10 quasi-Newton steps, which start from the potential's force constants and move no atom over 0.2 Å. They end once the next is predicted to change the energy by under 0.02 eV, or 0.06 after the last that is allowed, and that change is added. A saddle whose first forces reach 0.15 eV/Å (rms) is also tested by a step off it, if any step is left. HSE06 takes its own such steps after the semilocal functional's, from that one's geometry and force constants wherever it has settled the cell.", "The remaining notes are on the crystal's structure and ground state.", "In our tests on oxides of divalent Mn or Ni, the gap in r²SCAN with a U was mostly too narrow, by up to 1.8 eV.", "r²SCAN+U can choose the wrong magnetic order, or give one to a crystal that really has none."], "caution": "Some of these results are doubtful; see the notes after them.", "values": {"barrier_eV": 3.06, "path_crosses_the_crystal": "in the ab plane", "hops_calculated_in_DFT": [{"between": "two Sr sites", "length_Å": 4.76, "direction": "along a", "saddle_above_the_lowest_form_eV": 3.06}], "neighbours_of_the_moving_ion": {"at_the_limiting_saddle": "7 O at 2.29 to 2.64 Å and 3 S at 2.83 to 3.07 Å", "nearest_other_atom_there": "O at 3.00 Å", "nearest_O_when_it_is_on_its_lattice_site": "12 at 2.78 to 2.87 Å"}, "by_the_learned_potential_alone": {"barrier_without_size_correction_eV": 3.11, "energies_along_the_limiting_hop_without_size_correction_eV": [0.0, 0.35, 1.29, 2.23, 2.75, 2.99, 3.11, 2.33, 1.01, 0.29, 0.0], "limiting_hop_bows_by_Å": 1.0}}, "structure": {"cell": {"a": 4.764, "c": 21.249}, "sites": [["Sr", "3a", 0, 0, 0], ["Ni", "3b", 0, 0, 0.5], ["S", "6c", 0, 0, 0.2459], ["O", "6c", 0, 0, 0.3158], ["O", "18f", 0.0083, 0.3002, 0.225]], "relaxed_in": "r²SCAN+U (U = 2.4 eV on Ni)", "starting_structure": "a calculated one from the Alexandria database"}, "ground_state": {"method": "r²SCAN+U", "program": "dft", "energy_above_hull_meV_per_atom": 23, "magnetic_order": "ferromagnetic", "kind_of_order_is_decided_in_this_method": false}, "notes_on_the_results": {"notes": ["The supercell has 48 atoms and repeats every 9.0 Å, with the crystal's lattice held. The vacancy is made by removing Sr²⁺, against a uniform background charge, so no polaron goes with it. The lattice is r²SCAN+U's, and HSE06's own could give another barrier. The potential has no notion of charge, so its own energies may be those of another charge.", "The barrier isn't corrected for the strain between the defect and its periodic copies, which is often worth 0.1 eV. The potential's correction, from a cell of 288 atoms (15.2 Å), wasn't applied, since not every form and saddle could be followed into that cell. By a sum over point charges, the charge's interaction with its copies makes the barrier too high by about 2.2 eV divided by the static permittivity, which wasn't calculated.", "For comparison, r²SCAN+U by the DFT code puts the limiting saddle 3.38 eV above the same form of the vacancy, in the same supercell, where HSE06 has 3.06.", "The supercell's net moment is 8.0 μB with the vacancy at rest, and 8.0 at the saddle. Each was started from one pattern of spins, and other states of the spins or orbitals, which weren't searched, could shift the barrier.", "On the vacancy as r²SCAN+U had relaxed it, HSE06 found forces of 0.37 eV/Å (rms), and took 1 step, which moved atoms by up to 0.03 Å. On the saddle as r²SCAN+U had relaxed it, HSE06 found forces of 0.38 eV/Å (rms), and took 2 steps, which moved atoms by up to 0.06 Å.", "The potential's own barrier is rough, as any over 3 eV is, since a potential learns few cells that are so squeezed. To the potential this lattice is squeezed, with a mean pressure of 2.9 GPa, which can shift its own values. PET-OMat learned the oxides and fluorides of Ni with a Hubbard U. PET-OMat takes no spins as input, and learned mostly from parallel ones.", "In the supercell the potential has 3.11 eV for the saddle that limits its own easiest path, and on the same structures, with no atom moved, a second potential, MACE-MPA-0, has 3.47 eV.", "The remaining notes are on the crystal's structure and ground state.", "The magnetic order is undecided, since the lowest states are too close to rank with confidence."]}, "run_times": {"this_property": ["PBEsol+U single point (12 atoms, 25 k-points, spin-polarised): 8 s on 4 vCPUs (Intel Xeon).", "HSE06 single point, 8 runs (spin-polarised): from 8 s (12 atoms, 25 k-points) to 40 s (47 atoms, 1 k-point, charged cell) on 16 vCPUs (AMD EPYC), summing to 3.7 min.", "r²SCAN+U single point, 10 runs (spin-polarised): from 8 s (12 atoms, 25 k-points) to 32 s (47 atoms, 1 k-point, charged cell) on 4 vCPUs, summing to 4.1 min.", "The learned potential PET-OMat, relaxations and nudged elastic bands for a vacancy's hops, then single points of the smaller cell in MACE-MPA-0 (47 atoms, at least 1 path, minima and saddles relaxed again with 287 atoms): 3.2 min on 16 vCPUs (AMD EPYC).", "The learned potential PET-OMat, finite-difference Hessian to precondition DFT's steps, 2 runs (47 atoms): 25 to 27 s each on 4 vCPUs (AMD EPYC).", "Together these used 2.2 vCPU-hours."]}}